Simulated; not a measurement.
{"formula": "K3Ag2PdCl9", "space_group": "P-3m1", "property": "band gap", "method": {"name": "HSE06, without phonons or spin–orbit coupling", "program": "dft", "known_error": "In our tests HSE06 closed several narrow gaps, of up to 0.3 eV, and an optical one of 0.75 eV. A zero can also be false where the real crystal has a lower symmetry."}, "notes": ["The calculation keeps the crystal's symmetry, so it could miss a gap that needs orbitals or charges to order, or atoms to pair.", "The remaining notes are on the crystal's structure and ground state.", "r²SCAN+rVV10 puts Cu's and Ag's filled d levels too high, so such a compound's gap is typically 1 to 2 eV too narrow, and can close."], "values": {"band_gap_eV": 0.0}, "structure": {"cell": {"a": 7.079, "c": 8.606}, "sites": [["K", "1a", 0, 0, 0], ["K", "2d", "1/3", "2/3", 0.3106], ["Ag", "2d", "1/3", "2/3", 0.8258], ["Pd", "1b", 0, 0, 0.5], ["Cl", "3e", 0.5, 0, 0], ["Cl", "6i", 0.1598, 0.8402, 0.659]], "relaxed_in": "r²SCAN+rVV10", "starting_structure": "a calculated one from the Alexandria database"}, "ground_state": {"method": "r²SCAN+rVV10", "program": "dft", "energy_above_hull_meV_per_atom": 6, "band_gap_eV": 0.0, "magnetic_order": "none"}, "notes_on_the_results": {"notes": ["The bands touch, cross or nearly do, so any gap is under 0.05 eV.", "The band edges aren't followed once the gap has closed, so how far the bands overlap or have crossed is unknown."]}, "run_times": {"this_property": ["HSE06 single point with band energies (15 atoms, 4×4×4 k-mesh, bands at 5 k-points): 81 s on 16 vCPUs (Intel Xeon).", "HSE06 single point (15 atoms, 4×4×4 k-mesh): 37 s on 16 vCPUs (Intel Xeon).", "Together these used 31 vCPU-minutes."]}}